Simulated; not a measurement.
{"formula": "YMgPtZn", "space_group": "F-43m", "property": "Bader charges", "method": {"name": "r²SCAN, with Bader's analysis of the density", "program": "our DFT code", "known_error": "In our tests on over 100 crystals, our DFT code's and VASP's mean charges of an element differed by 0.01 e in the median, and by about 0.3 e at most, in perchlorates, where our DFT code's match a calculation with all the electrons."}, "notes": ["A Bader charge is not an oxidation state: in a salt it's usually smaller, and in an alloy it also counts how the atoms share the space.", "Our own script averages the atoms' charges, and gives any maximum of the density on a bond between two like atoms of a non-metal or metalloid to those atoms.", "Electrons between the atoms, as in an electride, count as an atom's unless the density has a maximum there.", "The values leave out spin–orbit coupling."], "values": {"mean_charges_e": {"Y": 1.65, "Mg": 1.55, "Pt": -2.35, "Zn": -0.85}, "mean_basin_volumes_Å3": {"Y": 14.7, "Mg": 6.3, "Pt": 33.0, "Zn": 22.3}}, "structure": {"cell": {"a": 6.732}, "sites": [["Y", "4a", 0, 0, 0], ["Mg", "4b", 0.5, 0.5, 0.5], ["Pt", "4c", 0.25, 0.25, 0.25], ["Zn", "4d", 0.75, 0.75, 0.75]], "relaxed_in": "r²SCAN", "starting_structure": "a calculated one from the Alexandria database"}, "ground_state": {"method": "r²SCAN", "program": "our DFT code", "energy_above_hull_meV_per_atom": 103, "magnetic_order": "none"}, "run_times": {"this_property": ["Our DFT code, r²SCAN single point with Bader charges (4 atoms, 14×14×14 k-mesh): 12 s on 4 vCPUs (AMD EPYC)."]}}